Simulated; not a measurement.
{"formula": "LuIr3B2", "space_group": "P6/mmm", "property": "Seebeck coefficient against doping and temperature", "of": {"carriers": "holes"}, "method": {"name": "Boltzmann equation at a constant relaxation time, on r²SCAN's bands with spin–orbit coupling", "program": "The DFT code and BoltzTraP2 26.3.1", "known_error": "In our tests on six undoped semimetals at 300 K, it had the wrong sign in four, and missed the measured coefficients by 9 to 177 μV/K. In later tests with the DFT code on ScAs and WSi₂, whose bands overlap by over 1 eV, it had the right signs, and missed their small coefficients by up to 7 μV/K. Our only test on a doped crystal whose bands overlap by over 0.1 eV in r²SCAN was Cu₃SbSe₄, which is really a semiconductor, and there it missed measured coefficients by up to 340 μV/K."}, "notes": ["Each mass is that of one parabolic band with as many holes and the same conductivity or Seebeck coefficient. Those are of the holes alone, and count the undoped crystal's own among them.", "The values without an axis are for grains of all orientations side by side.", "While one sign of carrier conducts, the coefficient depends on how the relaxation time changes with energy, and not on its length. The second set of values has scattering in proportion to the density of states, which in doped crystals missed measurements by more, nearly always falling short, and sometimes had the wrong sign. Among undoped semimetals it had the measured sign in CoSi, NbP, NbAs, TaAs and ScAs, but on r²SCAN's bands not in Fe₂VAl.", "Doping only moves the Fermi level in the static crystal's bands, which is crude at 10²¹ per cm³. Phonon drag and polarons are left out, and whether the crystal can be so doped or so heated isn't calculated."], "caution": "Some of these results are doubtful; see the notes after them.", "values": {"net_doping_per_cm3": [1e+18, 1e+19, 1e+20, 1e+21], "seebeck_coefficient_microvolt_per_K": {"300 K": [-11, -11, -11, -11], "600 K": [-21, -21, -21, -20], "900 K": [-29, -29, -29, -29]}, "seebeck_coefficient_with_scattering_by_density_of_states_microvolt_per_K": {"300 K": [-12, -12, -12, -10], "600 K": [-16, -16, -16, -13], "900 K": [-25, -25, -25, -23]}, "seebeck_coefficient_by_axis_microvolt_per_K": {"a": {"300 K": [-5, -5, -5, -8], "600 K": [-12, -12, -12, -15], "900 K": [-20, -20, -20, -23]}, "c": {"300 K": [-14, -14, -14, -12], "600 K": [-27, -27, -26, -24], "900 K": [-34, -34, -34, -32]}}, "conductivity_over_relaxation_time_1e18_per_ohm_m_s": {"300 K": [330, 330, 330, 310], "600 K": [340, 340, 340, 320], "900 K": [340, 340, 340, 320]}, "conductivity_over_relaxation_time_by_axis_1e18_per_ohm_m_s": {"a": {"300 K": [190, 190, 190, 180], "600 K": [190, 190, 190, 180], "900 K": [180, 180, 180, 180]}, "c": {"300 K": [620, 620, 620, 580], "600 K": [640, 640, 640, 600], "900 K": [660, 660, 660, 620]}}, "undoped_seebeck_coefficient_microvolt_per_K": {"300 K": -11, "600 K": -21, "900 K": -29}, "undoped_seebeck_coefficient_with_scattering_by_density_of_states_microvolt_per_K": {"300 K": -12, "600 K": -16, "900 K": -25}, "undoped_seebeck_coefficient_by_axis_microvolt_per_K": {"a": {"300 K": -5, "600 K": -12, "900 K": -20}, "c": {"300 K": -14, "600 K": -27, "900 K": -34}}, "undoped_conductivity_over_relaxation_time_1e18_per_ohm_m_s": {"300 K": 330, "600 K": 340, "900 K": 340}, "undoped_conductivity_over_relaxation_time_by_axis_1e18_per_ohm_m_s": {"a": {"300 K": 190, "600 K": 190, "900 K": 180}, "c": {"300 K": 620, "600 K": 640, "900 K": 660}}, "undoped_carriers_of_each_sign_per_cm3": {"300 K": 2.4e+21, "600 K": 2.5e+21, "900 K": 2.7e+21}, "fermi_level_below_the_valence_band_top_eV": {"300 K": [0.63, 0.63, 0.64, 0.67], "600 K": [0.63, 0.63, 0.64, 0.67], "900 K": [0.63, 0.63, 0.64, 0.68]}, "conductivity_mass_in_electron_masses": {"300 K": [0.35, 0.35, 0.36, 0.4], "600 K": [0.38, 0.38, 0.38, 0.43], "900 K": [0.42, 0.42, 0.42, 0.47]}, "seebeck_mass_in_electron_masses": {"300 K": [0.7, 0.7, 0.7, 0.63], "600 K": [0.66, 0.66, 0.65, 0.58], "900 K": [0.62, 0.62, 0.61, 0.54]}, "overlap_of_these_bands_eV": 1.36}, "structure": {"cell": {"a": 5.418, "c": 3.107}, "sites": [["Lu", "1a", 0, 0, 0], ["Ir", "3g", 0.5, 0, 0.5], ["B", "2c", "1/3", "2/3", 0]], "relaxed_in": "r²SCAN", "starting_structure": "a calculated one from the Materials Project"}, "ground_state": {"method": "r²SCAN", "program": "dft", "energy_above_hull_meV_per_atom": 14, "magnetic_order": "none"}, "notes_on_the_results": {"notes": ["The undoped crystal's own electrons and holes change the coefficient by 10 μV/K or more up to 10²¹ per cm³ at 300 K, up to 10²¹ at 600 K and up to 10²¹ at 900 K, and the second set's often at heavier doping and lower temperature too. Those values, of which some even have their sign reversed, hang on the overlap, and on giving electrons and holes the same relaxation time. r²SCAN can close a real gap.", "The bands have an overlap of 1.36 eV, against an overlap of 1.30 eV without spin–orbit coupling. A narrow gap or an overlap can change much with the method, and these results with it.", "Within 0.3 eV of their top, the valence bands have maxima at a point near k = (0.5, 0, 0.32) (6 valleys). Here k is in the reciprocal axes of the conventional cell. Valleys with a barrier of under 15 meV between them count as one.", "BoltzTraP2 interpolated the bands from 806 k-points that symmetry leaves distinct, and misses further points in and around the overlap by about 5 meV.", "If the real crystal has a gap, even HSE06 may leave it too narrow or closed, since the structure was relaxed without one, which can move the bonds that set it.", "The undoped values hang on the overlap, and the coefficient above all on the assumption that electrons and holes have the same relaxation time.", "No doping that was calculated gives the coefficient the carriers' own sign, so they have no power factor."]}, "run_times": {"this_property": ["r²SCAN+SOC single point with band energies, 4 runs (6 atoms, 832 k-points): from 14 s (bands at 56 k-points) to 27 s (bands at 254 k-points) on 16 vCPUs, summing to 84 s.", "BoltzTraP2, band interpolation and Boltzmann transport (6 atoms, 10 bands, 806 irreducible k-points): 56 s on 4 vCPUs (AMD EPYC).", "BoltzTraP2, band interpolation and search for valleys (6 atoms, 10 bands, 806 irreducible k-points): 49 s on 4 vCPUs (AMD EPYC).", "Together these used 29 vCPU-minutes."]}}